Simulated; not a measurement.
{"molecule": "AlH2(NEt2)", "what": "The cross section and rate for the ionisation of (diethylamido)dihydridoaluminium by electrons, with its polarisability, in the gas", "formula": "C4H12AlN", "ligands": {"NEt2": "diethylamido"}, "about": "Each species is calculated as one molecule in vacuum, in its lowest form found. Molecules are chosen to fill series, and some have never been made.", "series": ["The ions of MH2(NEt2), in the gas", "The ions of Al(NEt2)X2, in the gas", "The ions of AlH2X, in the gas", "The ions of AlHₙ(NEt2), in the gas", "The ions of AlH₃₋ₙ(NEt2)ₙ, in the gas"], "method": {"structure": "The lowest form found of the neutral, a singlet, from starts that the learned potential OrbMol-v2 proposed. It was relaxed in ωB97X-D3(BJ), in PySCF.", "cross_section": "The binary-encounter-Bethe (BEB) model of Kim and Rudd (Phys. Rev. A 50, 3954), a formula with no fitted constant, on the binding and kinetic energies of Hartree–Fock orbitals from PySCF 2.15.1. Those are in def2-TZVP. The level with the largest share (99%) of the orbital that ωB97X-D3(BJ)'s ion lacks is moved to ωB97M-V's vertical ionisation energy, as is any that lies above that, and the others keep Hartree–Fock's energies, which are often too deep. The rates depend strongly on those levels, so they're rougher than the peak. It's the total over all the ions that a collision gives, but leaves out excitation followed by autoionisation. Orbitals of like energies are listed together. Atoms beyond Ne have that basis uncontracted, and SBKJC core potentials, after Huo and Kim (Chem. Phys. Lett. 319, 576). Ionisation from those cores is left out.", "on_G₀W₀'s_levels": "The same sum, on ωB97X-D3(BJ)'s orbitals in that basis, with their binding energies from PySCF's G₀W₀ (density-fitted, by analytic continuation), and with no level moved. Each estimates a band of the photoelectron spectrum, without spin–orbit coupling, though beyond about 20 eV a real band often breaks up into satellites. Levels that DFT puts deeper than 40 eV only keep DFT's energies, and are marked so. A level's make-up is Löwdin's, in the free atoms' orbitals.", "dipole_and_polarisability": "ωB97M-V without its VV10 term, in PySCF, with all electrons in x2c-TZVPPall and diffuse functions. The polarisability is the electronic part alone, from the dipole in small static fields."}, "checks_against_measurements": ["On 13 measured peak cross sections of main-group molecules (etchants, CO2 and halides of Si, Ga, Ge and Sn), BEB on Hartree–Fock's levels is off by a mean of 1.54 Å² (20.6%), and it misses the limits that were set beforehand (20% in values, 50% in their differences, and 85% of those with the right sign). Its mean signed error is -9.8%, and its largest is 3.71 Å². Its differences between related molecules are 38% off, and 10 of the 11 that are clearly not zero have the right sign. On those 13, BEB on G₀W₀'s levels is off by 22.7%, and misses the limits too. On 7 more (alcohols, oxides of nitrogen and C2H2), which are too few to judge, the two are off by 12.5% and 20.6%, or 16.1% and 19.5% with a rough value for SiMe4.", "The rates, and the cross sections away from the peak, aren't checked.", "On 240 measured photoelectron bands up to 20 eV, of 50 small closed-shell molecules with no metal (matched in order), G₀W₀ is off by a mean of 0.24 eV (1.6%) and at most 1.0 eV, which passes the limit of 3% that was set beforehand. On 58 measured first bands of closed shells, many with heavy atoms, G₀W₀ is off by a mean of 0.15 eV (1.3%) and at most 0.5 eV, which passes the limit of 3% that was set beforehand. Radicals' aren't checked.", "On 16 measured polarisabilities (of hydrides, halides, three metallocenes and OsO4), ωB97M-V is off by a mean of 0.31 Å³ (3.6%), which passes the limit of 6% that was set beforehand, as do its trends. It had no case like this one, so this counts as unchecked."], "vertical_ionisation_energy_eV": {"ωB97M-V": 8.36, "PBE0-D3(BJ)": 8.2, "r²SCAN-D4": 8.15, "B2GP-PLYP-D3(BJ)": 8.36, "CCSD(T)": 8.46}, "Hartree–Fock_orbitals_[binding_eV,kinetic_eV,electrons]": [[9.5, 40.0, 2, "moved to the ionisation energy"], [11.5, 13.8, 2], [12.0, 34.5, 2], [13.0, 33.1, 2], [13.3, 25.4, 2], [13.9, 27.9, 4], [14.6, 23.5, 2], [15.4, 31.1, 4], [15.8, 25.8, 2], [17.3, 27.3, 2], [18.1, 24.9, 2], [20.9, 36.9, 2], [23.3, 34.8, 2], [26.2, 38.4, 2], [27.7, 36.4, 2], [32.2, 44.9, 2], [305.6, 435.9, 8], [422.5, 601.9, 2]], "BEB_cross_section_Å²": {"10 eV": 0.293, "12 eV": 0.716, "15 eV": 2.24, "20 eV": 6.03, "30 eV": 11.5, "50 eV": 15.8, "70 eV": 16.6, "100 eV": 16.1, "200 eV": 12.6, "500 eV": 7.27, "1000 eV": 4.38}, "its_peak": {"eV": 72, "Å²": 16.6}, "BEB_rate_coefficient_for_Maxwellian_electrons_m³_per_s": {"kT = 2 eV": {"value": 4.7e-16, "with_the_methods'_highest_and_lowest_ionisation_energies": [4.5e-16, 5.1e-16]}, "kT = 3 eV": {"value": 3.5e-15, "with_the_methods'_highest_and_lowest_ionisation_energies": [3.4e-15, 3.6e-15]}, "kT = 5 eV": {"value": 2.2e-14, "with_the_methods'_highest_and_lowest_ionisation_energies": [2.2e-14, 2.3e-14]}, "kT = 10 eV": {"value": 1.2e-13, "with_the_methods'_highest_and_lowest_ionisation_energies": [1.1e-13, 1.2e-13]}}, "on_G₀W₀'s_levels": {"G₀W₀_levels_[binding_eV,kinetic_eV,electrons,make-up]": [[8.7, 40.5, 2, "66% N 2p"], [11.1, 14.3, 2, "66% H 1s, 28% Al 3p"], [11.3, 35.8, 2, "31% H 1s, 30% N 2p"], [12.4, 33.3, 2, "48% C 2p, 38% H 1s"], [12.6, 27.4, 2, "42% C 2p, 42% H 1s"], [13.2, 28.8, 4, "54% C 2p, 36% H 1s"], [13.9, 23.1, 2, "42% H 1s, 40% C 2p"], [14.4, 31.7, 4, "64% C 2p, 20% H 1s"], [14.8, 25.4, 2, "48% C 2p, 29% H 1s"], [16.1, 28.0, 2, "57% C 2p, 21% H 1s"], [16.7, 24.7, 2, "47% C 2p, 21% N 2p"], [18.9, 37.8, 2, "31% H 1s, 27% C 2p"], [20.9, 35.8, 2, "36% C 2s, 31% H 1s"], [23.0, 39.4, 2, "41% C 2s, 26% H 1s"], [24.3, 37.4, 2, "58% C 2s, 26% H 1s"], [27.4, 45.5, 2, "39% N 2s, 30% C 2s"], [279.7, 435.5, 8, "99% C 1s", "DFT's"], [391.5, 601.4, 2, "100% N 1s", "DFT's"]], "BEB_cross_section_Å²": {"10 eV": 0.216, "12 eV": 0.74, "15 eV": 2.7, "20 eV": 7.01, "30 eV": 13.0, "50 eV": 17.5, "70 eV": 18.2, "100 eV": 17.5, "200 eV": 13.6, "500 eV": 7.81, "1000 eV": 4.69}, "its_peak": {"eV": 70, "Å²": 18.2}, "BEB_rate_coefficient_for_Maxwellian_electrons_m³_per_s": {"kT = 2 eV": 4.8e-16, "kT = 3 eV": 3.9e-15, "kT = 5 eV": 2.5e-14, "kT = 10 eV": 1.3e-13}, "agreement": "Its first level, at 8.66 eV, is 4% above ωB97M-V's vertical ionisation energy. Its peak is 9% above that on Hartree–Fock's levels, and its rate at kT = 3 eV is 11% above theirs."}, "in_ωB97M-V": {"dipole_moment_D": 1.15, "mean_polarisability_Å³": 13.3}, "atoms_in_ωB97X-D3(BJ)_Å": "Al 0.000 0.000 0.000; H -0.055 -0.143 -1.577; H 1.196 0.680 0.787; C -2.689 -2.760 0.700; C -2.497 -1.296 0.306; N -1.352 -0.648 0.941; C -1.391 -0.569 2.399; C -2.562 0.241 2.954; H -1.774 -3.341 0.498; H -2.933 -2.872 1.768; H -3.516 -3.208 0.125; H -2.356 -1.234 -0.786; H -3.428 -0.738 0.520; H -1.407 -1.582 2.843; H -0.446 -0.110 2.735; H -3.532 -0.230 2.730; H -2.571 1.256 2.526; H -2.484 0.328 4.049", "run_times": ["ωB97X-D3(BJ) relaxations of a neutral species, with its vibrations, and its single points in four functionals and with spin–orbit coupling, and its ions at that structure, its Hartree–Fock orbitals and its dipole in small fields, in PySCF (18 atoms): 475 s on 8 vCPUs (Intel Xeon).", "ωB97X-D3(BJ) single points of a neutral and its cation, with the neutral's Hartree–Fock orbitals and G0W0 levels, in PySCF (18 atoms): 101 s on 4 vCPUs (Intel Xeon)."]}